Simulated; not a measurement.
{"formula": "Ba2MgPt4Sb3", "space_group": "P-4m2", "property": "optical response and colour of a metal", "method": {"name": "r²SCAN", "program": "dft", "known_error": "In our tests on 21 metals, its reflectance near 633 nm missed the measured one by 4 percentage points in the median, but by 19 to 28 in copper, TiN and AuAl₂, and in an earlier test by 38 in VN."}, "notes": ["The spectrum is that of independent particles, without local fields or spin–orbit coupling. The free electrons' damping isn't calculated, but taken as 0.1 eV. The transitions between bands are smeared by 0.1 eV, and their lifetimes, which would smooth peaks and dips, are left out.", "A reflectance is a flat surface's at normal incidence, and the colour is that of its mirror reflection in daylight. They and ε are means over polarisations. The film is free-standing and has that mean ε, and the sunlight is AM1.5G. The sphere is far smaller than the wavelength, and a value for a range is a mean over photon energy.", "The lowest plasmon is taken as the first energy at which ε₁ rises through zero with an ε₂ under 2, or under 5 if that zero is sharp. The strongest peak of energy loss can lie far higher. Over 8 eV ε₁ often grazes zero, so the plasmon can be many eV wide, and another zero could have counted. Its energy hasn't been tested against measurement."], "values": {"unscreened_plasma_energy_of_free_electrons_eV": 4.03, "least_unscreened_plasma_energy_over_polarisations_eV": 3.47, "polarisation_of_plasmon_and_onset": "across c", "lowest_plasmon_eV": 12.14, "interband_onset_eV": null, "reflectance_percent": {"450 nm": 38, "550 nm": 52, "633 nm": 51, "650 nm": 51}, "permittivity_at_633_nm": {"ε1": 0.65, "ε2": 14}, "interband_ε2": {"0.5 eV": 45, "0.75 eV": 21, "1 eV": 15, "1.25 eV": 17, "1.5 eV": 15, "2 eV": 13, "3 eV": 9.3, "5 eV": 6.3}, "colour_CIELAB": {"L*": 76, "a*": -2, "b*": 12, "C*": 12}, "sunlight_absorbed_by_an_opaque_piece_percent": 48, "daylight_through_a_10_nm_film_percent": 34, "width_of_hyperbolic_range_eV": 0.0, "absorption_of_a_small_sphere_in_water_um2_per_um3": {"400 to 700 nm": 21, "700 to 1350 nm": 8.2}, "mean_interband_ε2_from_800_to_2500_nm": 20}, "structure": {"cell": {"a": 4.71, "c": 10.722}, "sites": [["Ba", "2g", 0, 0.5, 0.2547], ["Mg", "1a", 0, 0, 0], ["Pt", "1c", 0.5, 0.5, 0.5], ["Pt", "1d", 0, 0, 0.5], ["Pt", "2g", 0, 0.5, 0.877], ["Sb", "1b", 0.5, 0.5, 0], ["Sb", "2g", 0, 0.5, 0.6244]], "relaxed_in": "r²SCAN", "starting_structure": "a calculated one from the Alexandria database"}, "ground_state": {"method": "r²SCAN", "program": "dft", "energy_above_hull_meV_per_atom": 37, "magnetic_order": "none"}, "notes_on_the_results": {"notes": ["The free electrons' plasma energy is 4.03 eV (4.3 across c and 3.5 along c). The plasmon is given for light polarised across c, where the crystal conducts best. That polarisation's ε₁ first rises through zero at 1.39 eV, but with an ε₂ of 14 that is too damped to count as a plasmon. The lowest zero that is sharp, or has little loss, is the plasmon at 12.14 eV.", "For light polarised across c, the ε₂ of the transitions between bands is already over 1 at 0.3 eV, the lowest energy that is looked at, so no onset is given. A clear window, in which it stays under 1 just above the plasmon, is looked for only where the plasmon lies under 5 eV.", "At 633 nm, by axis, ε is 6.0 + 15i across c and −10 + 12i along c. Depending on the polarisation, it reflects 44% across c and 67% along c, a contrast of 23 points.", "Between 0.5 and 5 eV, a small sphere of it in water absorbs with its most prominent peak at 2.41 eV, where its cross-section for each volume is 29 μm² per μm³ and ε is −2.4 + 4.5i for the polarisation that absorbs most. By 5 eV that cross-section has risen further, to 54. The sphere's plasmon needs ε₁ near −3.5 and a small ε₂.", "From 1.40 eV to 2.55 eV, ε₁ is negative for one polarisation and positive for another, and that is the widest of several such stretches. But to count as hyperbolic it has to be larger in size than ε₂ in both, and no such range is 0.05 eV wide. Within that stretch it comes nearest at 1.84 eV, where ε is 6.2 + 13i across c and −12 + 16i along c."]}, "run_times": {"this_property": ["r²SCAN single point with independent-particle optics (10 atoms, 256 k-points, 128-point k-mesh for the optics, 173 bands, k·p interpolation between the k-points): 2.4 min on 4 vCPUs (AMD EPYC)."]}}